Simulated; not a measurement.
{"guest": "Zr", "face": "Rh(100)", "about": "Zr in place of Rh, from the face inwards. That bears on whether it gathers at the face of a growing film of Rh, or is buried in it.", "method": "Plane-wave PAW DFT in VASP 6.6.1, with its usual datasets at 450 eV. rev-vdW-DF2 made the structures, from the proposals of the learned potential PET-MAD. RPBE, BEEF-vdW and r²SCAN+rVV10 are single points on those, with all lengths scaled to each one's own lattice. The face is an ideal one, in a small cell with no other defect, and energies are electronic unless they say otherwise. The slab is Rh48, 9.4 Å thick with its lowest 16 atoms held, in a cell of 0.58 nm² by 23 Å. Its k-mesh is 3×3 for structures and 5×5 for energies, which are extrapolated from a Gaussian smearing of 0.2 eV, and have a dipole correction. The slab's runs have no spin, and each state was tested for a magnet from one start in rev-vdW-DF2. Against rev-vdW-DF2's, lengths are +1.2% in RPBE, +1.2% in BEEF-vdW, -0.3% in r²SCAN+rVV10. The guest is counted from solid Zr, and the atom that it replaces from solid Rh.", "search": "One Rh atom was replaced in each of 3 of its planes. At each site, PET-MAD relaxed 32 starts up to 1.5 Å off the site, and DFT the lowest one or two that stayed within 2.4 Å of it and left the other atoms on theirs. Any structure in which whole planes of the film had slid was set aside, even if lower, since these values are for the unfaulted film. The guest may be lower between the atoms, on top of the face, or where a neighbour has filled the site, none of which is sought here, and nor is any barrier.", "known_errors": ["Our check against measurements, mostly quoted ones, had only lone atoms in pure metals, with no halogen and only two on a lattice site. It added the interstitials' zero-point energies. For the deepest H's energy against the enthalpy of solution in the bulk, in 14 cases (H), rev-vdW-DF2 was off by a mean 0.11 eV (24% of their mean size), and by 21% in the changes between them, which met our mark. The first figure is 42% in RPBE, 52% in BEEF-vdW and 23% in r²SCAN+rVV10. For the face's state against the deepest, beside the enthalpy of segregation, in 15 cases (C, S, Si and H), rev-vdW-DF2 was off by a mean 0.29 eV (23% of their mean size), and by 56% in the changes between them, which missed our mark. The first figure is 25% in RPBE, 25% in BEEF-vdW and 30% in r²SCAN+rVV10. Those on a lattice site were off by 0.70 eV (50%) and 0.75 eV (79%), against measurements that we had marked beforehand as weak.", "In random samples, the differences between a case's states and tops moved by a mean 0.01 eV (1% of their mean size) and at most 0.10 eV, in 174 cases, with two more k-points each way in rev-vdW-DF2. Lone atoms' formation energies then moved by a mean 0.01 eV (1% of their mean size) and at most 0.14 eV, in 171 cases. The Bader charges' grid wasn't tested.", "Our DFT code, a second code with its own datasets, differed on the energies between states and tops by a mean 0.02 eV (1% of their mean size) and at most 0.14 eV, in 122 cases, and in r²SCAN+rVV10 by a mean 0.02 eV (1% of their mean size) and at most 0.15 eV, in 122 cases. It didn't repeat the formation energies.", "On lattice sites, a larger slab moved those differences in rev-vdW-DF2 by a mean 0.11 eV (13% of their mean size) and at most 0.53 eV, in 18 cases, and the formation energies by a mean 0.09 eV (5% of their mean size) and at most 0.59 eV, in 20 cases.", "Between the atoms, a larger slab moved those differences in rev-vdW-DF2 by a mean 0.08 eV (4% of their mean size) and at most 0.37 eV, in 9 cases, and the formation energies by a mean 0.05 eV (4% of their mean size) and at most 0.20 eV, in 9 cases.", "With three times the starts, on the same potential, 1 of 119 states and 1 of 15 tops were new or over 0.05 eV lower."], "sites": [{"site_under_the_outermost_atoms_Å": 0.0, "the_guest_lies": "in the site", "formation_energy_eV": {"rev-vdW-DF2": -2.62, "RPBE": -2.38, "BEEF-vdW": -2.4, "r²SCAN+rVV10": -2.79, "range": "0.41 eV, 16% of their mean size", "signs": "agree"}, "energy_over_that_at_3.7_Å_eV": {"rev-vdW-DF2": -0.62, "RPBE": -0.4, "BEEF-vdW": -0.32, "r²SCAN+rVV10": -0.69, "range": "0.37 eV, 73% of their mean size", "signs": "agree"}, "in_rev-vdW-DF2": {"move_off_the_site_Å": 0.27, "height_over_the_clean_face's_outermost_atoms_Å": 0.27, "nearest_neighbours_Å": {"Rh": [2.74, 2.74, 2.74, 2.74, 2.8, 2.8, 2.8, 2.8]}, "bader_charge_e": 1.48, "largest_move_of_a_film_atom_Å": 0.04, "it_and_its_neighbours_Å": "Zr 0.00 0.00 0.27; Rh 1.93 -1.93 0.01; Rh 1.93 1.93 0.01; Rh -1.93 -1.93 0.01; Rh -1.93 1.93 0.01; Rh 1.89 0.00 -1.80; Rh 0.00 -1.89 -1.80; Rh 0.00 1.89 -1.80; Rh -1.89 0.00 -1.80"}}, {"site_under_the_outermost_atoms_Å": 1.8, "the_guest_lies": "in the site", "formation_energy_eV": {"rev-vdW-DF2": -2.45, "RPBE": -2.43, "BEEF-vdW": -2.53, "r²SCAN+rVV10": -2.61, "range": "0.18 eV, 7% of their mean size", "signs": "agree"}, "energy_over_that_at_3.7_Å_eV": {"rev-vdW-DF2": -0.45, "RPBE": -0.45, "BEEF-vdW": -0.45, "r²SCAN+rVV10": -0.51, "range": "0.06 eV, 13% of their mean size", "signs": "agree"}, "in_rev-vdW-DF2": {"move_off_the_site_Å": 0.1, "height_over_the_clean_face's_outermost_atoms_Å": -1.72, "nearest_neighbours_Å": {"Rh": [2.66, 2.66, 2.66, 2.66, 2.72, 2.72, 2.72, 2.72, 2.78, 2.78, 2.78, 2.78]}, "bader_charge_e": 1.59, "largest_move_of_a_film_atom_Å": 0.09, "it_and_its_neighbours_Å": "Zr 0.00 0.00 -1.72; Rh 0.00 -1.95 0.08; Rh 1.95 0.00 0.08; Rh -1.95 0.00 0.08; Rh 0.00 1.95 0.08; Rh 1.92 -1.92 -1.81; Rh -1.92 -1.92 -1.81; Rh -1.92 1.92 -1.81; Rh 1.92 1.92 -1.81; Rh 0.00 -1.92 -3.74; Rh -1.92 0.00 -3.74; Rh 1.92 0.00 -3.74; Rh 0.00 1.92 -3.74"}}, {"site_under_the_outermost_atoms_Å": 3.7, "the_guest_lies": "in the site", "formation_energy_eV": {"rev-vdW-DF2": -2.0, "RPBE": -1.98, "BEEF-vdW": -2.08, "r²SCAN+rVV10": -2.09, "range": "0.11 eV, 5% of their mean size", "signs": "agree"}, "in_rev-vdW-DF2": {"move_off_the_site_Å": 0.02, "height_over_the_clean_face's_outermost_atoms_Å": -3.72, "nearest_neighbours_Å": {"Rh": [2.73, 2.73, 2.73, 2.73, 2.73, 2.73, 2.73, 2.73, 2.73, 2.73, 2.73, 2.73]}, "bader_charge_e": 1.56, "largest_move_of_a_film_atom_Å": 0.11, "it_and_its_neighbours_Å": "Zr 0.00 0.00 -3.72; Rh 0.00 -1.92 -5.65; Rh 1.92 0.00 -5.65; Rh -1.92 0.00 -5.65; Rh 0.00 1.92 -5.65; Rh 1.93 -1.93 -3.70; Rh -1.93 -1.93 -3.70; Rh 1.93 1.93 -3.70; Rh -1.93 1.93 -3.70; Rh 0.00 -1.91 -1.76; Rh 1.91 0.00 -1.76; Rh -1.91 0.00 -1.76; Rh 0.00 1.91 -1.76"}}], "run_times": ["rev-vdW-DF2 single points on a crystal at several volumes in VASP, 2 runs (1 to 2 atoms): 289 to 361 s each on 16 vCPUs (AMD EPYC, Intel Xeon).", "RPBE single points on a crystal at several volumes in VASP, 2 runs (1 to 2 atoms): 28 to 52 s each on 16 vCPUs (Intel Xeon).", "BEEF-vdW single points on a crystal at several volumes in VASP, 2 runs (1 to 2 atoms): 242 to 356 s each on 16 vCPUs (Intel Xeon).", "r²SCAN+rVV10 single points on a crystal at several volumes in VASP, 2 runs (1 to 2 atoms): 82 to 272 s each on 16 vCPUs (AMD EPYC).", "a search with the learned potential PET-MAD, 4 runs (48 atoms): 39 to 59 s each on 16 vCPUs (AMD EPYC).", "rev-vdW-DF2 relaxation of a slab in VASP, with the learned potential PET-MAD choosing the steps, 5 runs (48 atoms): 665 to 966 s each on 16 vCPUs (AMD EPYC, Intel Xeon).", "rev-vdW-DF2 single point on a slab in VASP, with Bader's charges by critic2, 4 runs (48 atoms): 652 to 1,023 s each on 16 vCPUs (AMD EPYC, Intel Xeon).", "RPBE, BEEF-vdW and r²SCAN+rVV10 single points on a slab in VASP, 4 runs (48 atoms): 2,979 to 4,822 s each on 16 vCPUs (AMD EPYC).", "rev-vdW-DF2 test for spin in VASP, 4 runs (48 atoms): 1,725 to 5,332 s each on 16 vCPUs (AMD EPYC)."]}